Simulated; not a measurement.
{"formula": "MnFeNi6", "space_group": "P4/mmm", "property": "relaxed structure and formation energy", "method": {"name": "r²SCAN", "program": "dft", "known_error": "On magnetic metals in our tests, it missed measured formation enthalpies by 0.08 eV per atom and volumes by 2% on average. Its competing phases and elements may have used any of our builds. Put on one zero, their energies agreed within 0.13 meV per atom in nine of ten, but about one magnetic run in fifty ended in another state."}, "notes": ["A learned potential took the relaxation's first steps, and DFT finished it. No distortion of lower symmetry was looked for, except any that an order of spins or orbitals brings, so the crystal may be unstable against one.", "The hull is built from a list of measured and predicted phases of these elements, in the same method. Most of those were relaxed by a learned potential and then loosely by DFT, which in a few left the potential's cell as it was.", "In our tests the cohesive energies of 22 transition metals missed by 0.4 eV per atom on average, and a compound carries its elements' errors in proportion.", "The states at the Fermi level are averaged over about 0.1 eV.", "A label such as Ni1 counts that element's sites, in the structure's order.", "Our list of phases has no other structure of this formula, so none was compared.", "r²SCAN puts the magnetic metals Cr, Fe and Co too low in energy beside many of their compounds, so one that has been made can seem unstable, most of all where that element is among its competing phases. In our tests, the formation energies of CoSb, Co₂P, Zr₂Co, HfCo₂, FeGe, FeSi and Cr₃Si lay about 0.1 to 0.2 eV per atom above measured ones, but those of Pt's alloys with Cr or Fe (CrPt₃, FePt, FePt₃ and Fe₃Pt) lay about as far below.", "r²SCAN can give a metal moments that are too large, or that the real one lacks, and can choose the wrong order."], "values": {"formation_energy_eV_per_atom": -0.178, "energy_above_hull_meV_per_atom": 0, "cohesive_energy_eV_per_atom": 4.65, "band_gap_eV": 0.0, "states_at_fermi_level_per_eV_per_atom": 0.43, "unenhanced_sommerfeld_coefficient_mJ_per_K2_per_mol_of_atoms": 1.0, "density_g_per_cm3": 8.73, "volume_Å3_per_atom": 11.0, "magnetic_order": "ferromagnetic", "kind_of_order_is_decided_in_this_method": true, "net_moment_μB_per_formula_unit": 10.84, "dimensions_of_bonding": 3, "is_polar": false, "nearest_neighbours_Å": {"Fe–Ni": 2.47, "Ni–Ni": 2.47, "Mn–Ni": 2.5}, "neighbours": {"Mn": "12 Ni (4 at 2.50 and 8 at 2.52 Å) [cuboctahedron]", "Fe": "12 Ni (8 at 2.47 and 4 at 2.50 Å) [cuboctahedron]", "Ni1": "4 Mn at 2.50 Å and 8 Ni at 2.52 Å [cuboctahedron]", "Ni2": "8 Ni at 2.47 Å and 4 Fe at 2.50 Å [cuboctahedron]", "Ni3": "2 Fe at 2.47 Å, 8 Ni (2 at 2.47, 4 at 2.50 and 2 at 2.52 Å) and 2 Mn at 2.52 Å [cuboctahedron]"}, "shortest_distances_of_other_pairs_Å": {"Mn–Fe": 3.53, "Mn–Mn": 3.53, "Fe–Fe": 3.53}, "lowest_mixture_of_other_formulas": [{"formula": "Mn2FeNi9", "space_group": "P4/mmm", "share_of_atoms": 0.5, "formation_energy_eV_per_atom": -0.188, "structure_is_from": "Alexandria"}, {"formula": "MnFe2Ni9", "space_group": "P4/mmm", "share_of_atoms": 0.5, "formation_energy_eV_per_atom": -0.164, "structure_is_from": "Alexandria"}], "energy_above_that_mixture_meV_per_atom": -2}, "structure": {"cell": {"a": 3.532, "c": 7.055}, "sites": [["Mn", "1a", 0, 0, 0], ["Fe", "1b", 0, 0, 0.5], ["Ni", "1c", 0.5, 0.5, 0], ["Ni", "1d", 0.5, 0.5, 0.5], ["Ni", "4i", 0, 0.5, 0.2549]], "relaxed_in": "r²SCAN", "before_relaxation": {"source": "a guess, made by putting other elements into another crystal's structure, and relaxing or resizing it with learned potentials", "space_group": "P4/mmm", "cell": {"a": 3.529, "c": 7.054}, "sites": [["Mn", "1a", 0, 0, 0], ["Fe", "1b", 0, 0, 0.5], ["Ni", "1c", 0.5, 0.5, 0], ["Ni", "1d", 0.5, 0.5, 0.5], ["Ni", "4i", 0, 0.5, 0.2549]]}}, "notes_on_the_results": {"notes": ["The formation energy is relative to antiferromagnetic δ-Mn (lower in r²SCAN than its usual form), ferromagnetic bcc Fe and ferromagnetic fcc Ni.", "The relaxed crystal is itself among the listed phases, one built by analogy with a form of MnFePd₆."]}, "run_times": {"relaxation_and_ground_state": ["The learned potential PET-OMat, first guess at the structure, which DFT may not use (8 atoms): 9 s on 4 vCPUs (AMD EPYC).", "r²SCAN single point, 10 runs (spin-polarised): from 8 s (8 atoms, 100 k-points) to 53 s (16 atoms, 243 k-points, light settings) on 4 vCPUs (AMD EPYC), summing to 4.0 min.", "r²SCAN single point, 5 runs (spin-polarised): from 19 s to 28 s (both of those: 16 atoms, 256 k-points, light settings) on 16 vCPUs (AMD EPYC), summing to 1.9 min.", "r²SCAN relaxation, 2 runs (spin-polarised, 5 steps): 9 s (8 atoms, 432 k-points) and 27 s (16 atoms, 256 k-points) on 16 vCPUs (AMD EPYC).", "r²SCAN single point with band energies (8 atoms, 968 k-points, bands at 242 k-points, spin-polarised): 21 s on 16 vCPUs (AMD EPYC).", "Together these used 62 vCPU-minutes."]}}